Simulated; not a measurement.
{"formula": "CaSbO3", "space_group": "R3", "property": "band gap", "method": {"name": "HSE06, without phonons or spin–orbit coupling, but for the values that name the coupling", "program": "dft", "known_error": "In our tests on 31 oxides and halides of Zn, Cd, Ga, In, Ge, Sn or Sb, HSE06's gap was nearly always narrower than the measured one, by 0.55 eV on average."}, "notes": ["HSE06's band edges were sought on its k-mesh, at points where the ground state's bands lie at or near their edges, and where its own levels pointed to a narrower gap. So a place that symmetry doesn't fix is usually taken from those bands, and is only rough.", "The change that spin–orbit coupling makes to the gap is from HSE06 made self-consistent with it.", "Coordinates of k are in the reciprocal axes of the conventional cell."], "values": {"band_gap_eV": 3.46, "gap_type": "indirect", "valence_top_at": "near k = (0.19, 0.17, 1.44)", "conduction_bottom_at": "zone-boundary point k = (0, 0, 1.5)", "least_direct_gap_eV": 3.55, "least_direct_gap_at": "zone-boundary point k = (0, 0, 1.5)", "band_gap_with_spin_orbit_eV": 3.42, "least_direct_gap_with_spin_orbit_eV": 3.51}, "structure": {"cell": {"a": 5.702, "c": 14.846}, "sites": [["Ca", "3a", 0, 0, 0], ["Ca", "3a", 0, 0, 0.2727], ["Sb", "3a", 0, 0, 0.4851], ["Sb", "3a", 0, 0, 0.784], ["O", "9b", 0.0703, 0.7327, 0.5519], ["O", "9b", 0.0801, 0.3774, 0.069]], "relaxed_in": "r²SCAN", "starting_structure": "a calculated one from the Open Quantum Materials Database"}, "ground_state": {"method": "r²SCAN", "program": "dft", "energy_above_hull_meV_per_atom": 136, "band_gap_eV": 2.77, "band_gap_with_spin_orbit_eV": 2.73, "magnetic_order": "none"}, "run_times": {"this_property": ["HSE06 single point with band energies, 2 runs (10 atoms): 12 s (3×3×3 k-mesh, bands at 2 k-points) and 16 s (4×4×4 k-mesh, bands at 1 k-point) on 16 vCPUs (AMD EPYC).", "HSE06+SOC single point with band energies (10 atoms, 3×3×3 k-mesh, bands at 2 k-points): 85 s on 16 vCPUs (AMD EPYC).", "Together these used 30 vCPU-minutes."]}}